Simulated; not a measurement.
{"formula": "Yb5Sn3", "space_group": "I4/mcm", "property": "electric field gradients and quadrupole couplings", "method": {"name": "r²SCAN", "program": "dft", "known_error": "In our tests on 74 crystals, none a known magnet or with a U, 83 quadrupole couplings lay typically 10% from the measured ones, but small ones can be far off, and in four salts with nearly degenerate d orbitals Fe's Mössbauer splittings were mostly 1.6 to 3 times too large."}, "notes": ["The gradients are for atoms at rest. Vzz is the tensor's principal value of largest size. A site's number counts its element's sites in the structure's order.", "Spin–orbit coupling is left out, which can move the gradients at and beside Yb and Sn. In our tests it moved some heavy elements' by next to nothing, and Bi's in Bi₂Se₃ by over half.", "The gradients are those of the magnetic state, whose order, uneven filling of the orbitals or slight distortion can give a site a gradient or an asymmetry that the structure's symmetry forbids. Where it makes a site's atoms differ, the largest is given.", "The remaining notes are on the crystal's structure and ground state.", "r²SCAN binds trivalent Yb too weakly, by about 0.6 eV for each Yb atom beyond its usual error, and divalent YbCl₂ by 0.4, in our tests against measurement. It also puts Yb's filled 4f levels too high, which narrows the gap of a compound of divalent Yb or closes it."], "caution": "Some of these results are doubtful; see the notes after them.", "values": {"sites": {"Yb1": {"Vzz_1e21_V_per_m2": null}, "Yb2": {"Vzz_1e21_V_per_m2": null}, "Sn1": {"Vzz_1e21_V_per_m2": 1.89, "asymmetry": 0.0, "Vzz_axis": "along c (towards a neighbouring Yb)"}, "Sn2": {"Vzz_1e21_V_per_m2": 19.2, "asymmetry": 0.27, "Vzz_axis": "at right angles to c (towards a neighbouring Sn)"}}}, "structure": {"cell": {"a": 7.998, "c": 14.762}, "sites": [["Yb", "4c", 0, 0, 0], ["Yb", "16l", 0.1688, 0.6688, 0.148], ["Sn", "4a", 0, 0, 0.25], ["Sn", "8h", 0.3714, 0.8714, 0]], "relaxed_in": "r²SCAN", "starting_structure": "a calculated one from the Materials Project"}, "ground_state": {"method": "r²SCAN", "program": "dft", "energy_above_hull_meV_per_atom": 11, "magnetic_order": "ferrimagnetic", "kind_of_order_is_decided_in_this_method": false}, "notes_on_the_results": {"notes": ["In 10²¹ V/m², Vzz comes out as +19.1 (asymmetry 0.00) at Yb1 and −4.47 (asymmetry 0.45) at Yb2. That isn't given as a value, since the f shell may be partly filled, and this calculation can't be relied on for which of its orbitals are filled.", "By Löwdin's projections, Sn1's p orbital along the axis of Vzz holds 1.03 electrons, and the two across it 1.06 each on average; Sn2's p orbital along the axis of Vzz holds 0.83 electrons, and the two across it 1.11 each on average. These counts move charge from anions to cations, so they compare only between sites with like neighbours, and to about 0.03 electron. In our tests such counts followed large changes of a gradient, but not always those of about 10%.", "The remaining notes are on the crystal's structure and ground state.", "One structure of this formula that might lie lower, Yb₅Sn₃ (from the Materials Project, space group P6_3/mcm, with 16 atoms in its primitive cell), went uncalculated, so the energy above the hull may be too low.", "The magnetic order is undecided, since the lowest states are too close to rank with confidence. DFT often gives a metal weak moments that the real one lacks, so this one's may not be real.", "Spin–orbit coupling takes the ground state's density of states at the Fermi level from 1.71 to 5.76 per eV per atom. So large a change may come from a sharp peak, and is then unreliable.", "Spin–orbit coupling takes the ground state's largest spin moment from 0.13 to 0.09 μB."]}, "run_times": {"this_property": ["r²SCAN single point with electric field gradients (16 atoms, 432 k-points, spin-polarised): 4.0 min on 32 vCPUs (AMD EPYC).", "r²SCAN single point with electric field gradients, 2 runs (16 atoms, 200 k-points, spin-polarised): 2.5 to 11 min each on 16 vCPUs (AMD EPYC).", "r²SCAN single point (16 atoms, 256 k-points, spin-polarised): 7.5 min on 32 vCPUs (AMD EPYC).", "Together these used 9.8 vCPU-hours."]}}